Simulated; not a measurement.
{"formula": "CdGaBO4", "space_group": "I-4", "property": "relaxed structure and formation energy", "method": {"name": "r²SCAN", "program": "dft", "known_error": "On oxides and halides in our tests, it missed measured formation enthalpies by 0.07 eV per atom and volumes by 1% on average. Its competing phases and elements may have used any of our builds. Put on one zero, their energies agreed within 0.13 meV per atom in nine of ten, but about one magnetic run in fifty ended in another state."}, "notes": ["A learned potential took the relaxation's first steps, and DFT finished it. No distortion of lower symmetry was looked for, except any that an order of spins or orbitals brings, so the crystal may be unstable against one.", "The hull is built from a list of measured and predicted phases of these elements, in the same method. Most of those were relaxed by a learned potential and then loosely by DFT, which in a few left the potential's cell as it was.", "Our list of phases has no other structure of this formula, so none was compared.", "The gap in r²SCAN is typically 20 to 30% too narrow, by our tests."], "values": {"formation_energy_eV_per_atom": -2.058, "energy_above_hull_meV_per_atom": 9, "cohesive_energy_eV_per_atom": 5.12, "band_gap_eV": 3.13, "gap_is_direct": false, "least_direct_gap_eV": 3.48, "density_g_per_cm3": 5.2, "volume_Å3_per_atom": 11.73, "magnetic_order": "none", "dimensions_of_bonding": 3, "is_polar": false, "nearest_neighbours_Å": {"B–O": 1.48, "Ga–O": 1.84, "Cd–O": 2.2}, "neighbours": {"Cd": "4 O at 2.20 Å [CdO₄, with angles of 101 and 128°]", "Ga": "4 O at 1.84 Å [GaO₄ tetrahedron, angles 106 to 117°]", "B": "4 O at 1.48 Å", "O": "1 B at 1.48 Å, 1 Ga at 1.84 Å (B–O–Ga 128°) and 1 Cd at 2.20 Å"}, "shortest_distances_of_other_pairs_Å": {"Cd–Ga": 3.41}, "lowest_mixture_of_other_formulas": [{"formula": "Cd2B2O5", "space_group": "P-1", "share_of_atoms": 0.643, "formation_energy_eV_per_atom": -2.055, "structure_is_from": "the Materials Project"}, {"formula": "Ga2O3", "space_group": "C2/m", "share_of_atoms": 0.357, "formation_energy_eV_per_atom": -2.087, "structure_is_from": "the Materials Project"}], "energy_above_that_mixture_meV_per_atom": 9}, "structure": {"cell": {"a": 4.828, "c": 7.043}, "sites": [["Cd", "2a", 0, 0, 0], ["Ga", "2b", 0, 0, 0.5], ["B", "2c", 0, 0.5, 0.25], ["O", "8g", 0.1482, 0.2894, 0.3633]], "relaxed_in": "r²SCAN", "before_relaxation": {"source": "a calculated one, made by putting other elements into a structure from the Materials Project or the Crystallography Open Database and relaxing it with the learned potential PET-OMat", "space_group": "I-4", "cell": {"a": 4.878, "c": 7.173}, "sites": [["Cd", "2a", 0, 0, 0], ["Ga", "2b", 0, 0, 0.5], ["B", "2c", 0, 0.5, 0.25], ["O", "8g", 0.148, 0.2901, 0.3627]]}}, "notes_on_the_results": {"notes": ["Through its 4 O, Cd shares corners with 4 Ga and 4 B. Through its 4 O, Ga shares corners with 4 Cd and 4 B. Through its 4 O, B shares corners with 4 Cd and 4 Ga.", "The formation energy is relative to hcp Cd, α-Ga, α-rhombohedral B and O₂ molecules.", "No moments survive from a start with parallel spins.", "The band gap is indirect, from the zone-boundary point k = (0.5, 0, 0.5) to Γ. The least direct gap lies at Γ. Here k is in the reciprocal axes of the conventional cell."]}, "run_times": {"relaxation_and_ground_state": ["r²SCAN single point, 2 runs (7 atoms): 11 s (5×5×5 k-mesh, spin-polarised) and 19 s (8×8×8 k-mesh) on 4 vCPUs (Intel Xeon).", "r²SCAN relaxation (7 atoms, 5×5×5 k-mesh, 5 steps): 10 s on 4 vCPUs (Intel Xeon).", "r²SCAN single point with band energies, 2 runs (7 atoms, 5×5×5 k-mesh): 7 s (bands at 15 k-points) and 9 s (bands at 87 k-points) on 4 vCPUs (Intel Xeon).", "Together these used 3.7 vCPU-minutes."]}}